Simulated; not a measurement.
{"formula": "Rb4AgPu3O12", "space_group": "I4/m", "property": "electric field gradients and quadrupole couplings", "method": {"name": "r²SCAN+U (U = 1 eV on Pu)", "program": "dft", "known_error": "In our tests on 74 crystals, none a known magnet or with a U, 83 quadrupole couplings lay typically 10% from the measured ones, but small ones can be far off, and in four salts with nearly degenerate d orbitals Fe's Mössbauer splittings were mostly 1.6 to 3 times too large."}, "notes": ["The gradients are for atoms at rest. Vzz is the tensor's principal value of largest size. A coupling is the size of eQVzz/h, for the isotope's tabulated quadrupole moment Q (Stone, IAEA, INDC(NDS)-0833, 2021). A site's number counts its element's sites in the structure's order.", "Spin–orbit coupling is left out, which can move the gradients at and beside Pu. In our tests it moved some heavy elements' by next to nothing, and Bi's in Bi₂Se₃ by over half.", "The gradients are those of the magnetic state, whose order, uneven filling of the orbitals or slight distortion can give a site a gradient or an asymmetry that the structure's symmetry forbids. Where it makes a site's atoms differ, the largest is given. An NQR line leaves out the hyperfine field of that order, which would split it.", "The remaining notes are on the crystal's structure and ground state.", "With spin–orbit coupling a gap in r²SCAN+U is usually too narrow, so it needn't be nearer the real one than the gap without.", "r²SCAN+U can choose the wrong magnetic order, or give one to a crystal that really has none.", "With a U, an order of the f orbitals can distort a crystal far more than it really does."], "caution": "Some of these results are doubtful; see the notes after them.", "values": {"sites": {"Rb": {"Vzz_1e21_V_per_m2": 2.67, "asymmetry": 0.39, "Vzz_axis": "at 87° to its shortest bond (to O)", "isotope": "87Rb", "quadrupole_coupling_size_MHz": 8.63, "highest_NQR_line_MHz": 4.42}, "Ag": {"Vzz_1e21_V_per_m2": -1.51, "asymmetry": 0.0}, "Pu1": {"Vzz_1e21_V_per_m2": null}, "Pu2": {"Vzz_1e21_V_per_m2": null}, "O1": {"Vzz_1e21_V_per_m2": 4.23, "asymmetry": 0.0, "isotope": "17O", "quadrupole_coupling_size_MHz": 2.62, "highest_NQR_line_MHz": 0.785}, "O2": {"Vzz_1e21_V_per_m2": 7.3, "asymmetry": 0.0, "isotope": "17O", "quadrupole_coupling_size_MHz": 4.52, "highest_NQR_line_MHz": 1.36}, "O3": {"Vzz_1e21_V_per_m2": 6.03, "asymmetry": 0.12, "isotope": "17O", "quadrupole_coupling_size_MHz": 3.73, "highest_NQR_line_MHz": 1.12}, "O4": {"Vzz_1e21_V_per_m2": 5.75, "asymmetry": 0.08, "isotope": "17O", "quadrupole_coupling_size_MHz": 3.56, "highest_NQR_line_MHz": 1.07}}}, "structure": {"cell": {"a": 8.654, "c": 8.621}, "sites": [["Rb", "8f", 0.25, 0.25, 0.25], ["Ag", "2a", 0, 0, 0], ["Pu", "2b", 0, 0, 0.5], ["Pu", "4c", 0, 0.5, 0], ["O", "4d", 0, 0.5, 0.25], ["O", "4e", 0, 0, 0.2817], ["O", "8h", 0.0027, 0.2863, 0], ["O", "8h", 0.2598, 0.4984, 0]], "relaxed_in": "r²SCAN+U (U = 1 eV on Pu)", "starting_structure": "a calculated one from the Alexandria database"}, "ground_state": {"method": "r²SCAN+U", "program": "dft", "energy_above_hull_meV_per_atom": 3, "magnetic_order": "ferrimagnetic", "kind_of_order_is_decided_in_this_method": false}, "notes_on_the_results": {"notes": ["In 10²¹ V/m², Vzz comes out as +74.3 (asymmetry 0.00) at Pu1 and +80.1 (asymmetry 0.32) at Pu2. That isn't given as a value, since the f shell may be partly filled, and this calculation can't be relied on for which of its orbitals are filled.", "The remaining notes are on the crystal's structure and ground state.", "The crystal's structure is within 0.1 Å of space group I4/mmm.", "The crystal's relaxation began in space group Im-3m with 20 atoms in the primitive cell, and didn't keep that symmetry.", "The ground state's moments on plutonium are the spins alone, without the orbital moments that spin–orbit coupling brings. The real moments on plutonium, and their order, may be quite different, or they may vanish.", "The magnetic order is undecided, since the lowest states are too close to rank with confidence.", "The electrons with a U may settle in several states, and this is the lowest that a search found in this cell."]}, "run_times": {"this_property": ["r²SCAN+U single point with electric field gradients (20 atoms, 108 k-points, spin-polarised): 43 s on 16 vCPUs (Intel Xeon)."]}}